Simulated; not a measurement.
{"formula": "BiRu2O6", "space_group": "P-31m", "property": "magnetic ground state among collinear orders", "method": {"name": "r²SCAN", "program": "dft", "known_error": "On insulators without a U in our tests, it told rightly whether a magnet has a net moment or is an antiferromagnet in 124 of 135, missed measured ordered moments by 0.4 μB on average, and gave an order to 9 of 22 that really have none. Its competing phases and elements may have used one too. Put on one zero, their energies agreed within 0.13 meV per atom in nine of ten, but about one magnetic run in fifty ended in another state."}, "notes": ["The moments are spins alone, and a site's is that within a sphere whose radius is about 0.4 of its atom's shortest bond. That holds only a third to three quarters of a 4d or 5d ion's spin.", "The values with spin–orbit coupling rest on a further run, with no atom moved and the spins started along c. All the others leave it out.", "The ground state's two gaps alone don't show whether spin–orbit coupling has inverted the bands.", "The magnetic orders were compared without spin–orbit coupling, which is strong on Ru, and can change which is lowest."], "caution": "Some of these results are doubtful; see the notes after them.", "structure": {"cell": {"a": 5.198, "c": 4.924}, "sites": [["Bi", "1a", 0, 0, 0], ["Ru", "2d", "1/3", "2/3", 0.5], ["O", "6k", 0.3643, 0, 0.2838]], "relaxed_in": "r²SCAN", "starting_structure": "a calculated one from the Alexandria database"}, "values": {"magnetic_order": "antiferromagnetic", "kind_of_order_is_decided_in_this_method": true, "net_moment_μB_per_formula_unit": 0.0, "site_moments_μB": {"Ru": [1.29, -1.29], "O": [0.19, -0.19]}, "with_spin_orbit": {"sizes_of_spin_moments_μB": {"Ru": 1.28, "O": 0.19}}, "without_it_on_the_same_k_points": {"sizes_of_spin_moments_μB": {"Ru": 1.29, "O": 0.19}}, "list_of_orders": [{"order": "the ground state's order (spins opposed in none of the Ru–Ru pairs at 3.00 Å and all at 4.92 Å)", "energy_meV_per_magnetic_atom": -39}, {"order": "spins opposed in 1/3 of the Ru–Ru pairs at 3.00 Å and all at 4.92 Å", "energy_meV_per_magnetic_atom": -8.9}, {"order": "parallel spins", "energy_meV_per_magnetic_atom": 0}, {"order": "spins opposed in 1/3 of the Ru–Ru pairs at 3.00 Å and none at 4.92 Å", "energy_meV_per_magnetic_atom": 1.6}, {"order": "spins opposed in all of the Ru–Ru pairs at 3.00 Å and none at 4.92 Å", "energy_meV_per_magnetic_atom": 3.8}]}, "ground_state": {"method": "r²SCAN", "program": "dft", "energy_above_hull_meV_per_atom": 28}, "notes_on_the_results": {"notes": ["By their coarse meshes of k-points, the list's energies can be several meV off.", "Spins are parallel out to 3.00 Å, and opposed in all of the Ru–Ru pairs at 4.92 Å and in none at 5.20 Å. The spins form alternating (001) layers, 4.9 Å apart.", "This is the lowest state found from nine collinear starts. The list's distances and energies, per Ru, are from rougher runs with fewer k-points, on the structure relaxed from parallel spins. With the full k-points, and relaxed only where that promised a gain, this state lies 39 meV per Ru below parallel spins. Relaxing this order promised next to no gain, so its structure is the one to which the parallel start relaxed. The list leaves out further states, from +5.9 up.", "Without a U, the gap in r²SCAN of a compound with moments on an open d shell can be several times too narrow."]}}